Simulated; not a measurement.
{"formula": "MgPtGe", "space_group": "F-43m", "property": "orbital make-up of the electronic states", "method": {"name": "r²SCAN, with Löwdin's projections of the states", "program": "our DFT code", "known_error": "In our tests on 61 crystals, our DFT code and VASP agreed within 0.05 eV on a centre and 1 point on a share nine times in ten, but another choice of orbitals often changes a share by 10 to 60% of itself, and typically moves a centre by 0.1 eV, or by 0.3 for an early metal's d and 0.7 for a metal's p."}, "notes": ["Our DFT code projects the states on free atoms' orbitals, made orthogonal by Löwdin's method, and our own script averages over energy, so counts and shares are approximate.", "A shell's centre is the mean energy of the middle 80% of its filled states, over all its element's atoms, and its marks are the means around their 10% and 90% points. Its count includes its share of the bonds, so a formally empty shell has one too.", "Energies are from the Fermi level, and states are counted down to −12 eV, or −17 for Ge 4s and Ge 4p. A shell may have gaps between its marks, so its centre is a mean and needn't be a level. Weight in a distant band can pull a mark far out, and the centre too.", "Densities of states are of both spins, and are converged to about 5%, except beside narrow peaks and in dips. Those at the Fermi level are averaged over about 0.1 eV, so beside a steep edge they take in its tail.", "The rest of the states lies in shells that aren't named, such as most elements' outer s, or in no orbital, as between the atoms. Most metals' empty p shells aren't projected on, so their neighbours' counts and shares take in part of that weight.", "These states are calculated without spin–orbit coupling, which would split Pt 5d."], "caution": "The crystal's structure or ground state is in some doubt; see the notes after the results.", "structure": {"cell": {"a": 6.039}, "sites": [["Mg", "4a", 0, 0, 0], ["Pt", "4c", 0.25, 0.25, 0.25], ["Ge", "4b", 0.5, 0.5, 0.5]], "relaxed_in": "r²SCAN", "starting_structure": "a calculated one from the Open Quantum Materials Database"}, "values": {"filled_shells": {"Pt 5d": {"electrons_per_atom": 9.2, "centre_eV": -3.68, "lower_mark_eV": -5.0, "upper_mark_eV": -2.1}, "Ge 4s": {"electrons_per_atom": 1.6, "centre_eV": -8.7, "lower_mark_eV": -10.2, "upper_mark_eV": -2.5}, "Ge 4p": {"electrons_per_atom": 3.1, "centre_eV": -3.38, "lower_mark_eV": -5.7, "upper_mark_eV": -0.4}}, "states_at_the_fermi_level_per_eV_per_atom": 0.43, "mean_states_per_eV_per_atom_in_ranges_from_the_fermi_level": {"−1.5 to 0 eV": 0.42, "−0.3 to 0 eV": 0.44, "0 to 0.3 eV": 0.42, "0 to 1.5 eV": 0.34}, "shares_at_the_fermi_level_percent": {"Ge 4p": 55, "Pt 5d": 23, "Ge 4s": 5, "the rest": 17}, "states_at_the_fermi_level_per_eV_per_atom_of_its_element": {"Pt 5d": 0.3, "Ge 4s": 0.065, "Ge 4p": 0.7}}, "ground_state": {"method": "r²SCAN", "program": "our DFT code", "energy_above_hull_meV_per_atom": 37, "magnetic_order": "none"}, "notes_on_the_results": {"notes": ["Within 1.5 eV of the Fermi level the density of states, per eV and atom and averaged over about 0.1 eV, is highest (0.48) at −0.65 eV. Within 1.5 eV of the Fermi level it is lowest (0.18) at the upper end of that range.", "The remaining notes are on the crystal's structure and ground state.", "The crystal lies 37 meV per atom above another structure of this formula, one from our own calculations in space group P-62c."]}, "run_times": {"this_property": ["Our DFT code, r²SCAN single point with density of states (3 atoms, 10×10×10 k-mesh, 19×19×19 k-mesh for the density of states): 18 s on 4 vCPUs (AMD EPYC)."]}}